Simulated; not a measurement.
{"formula": "CaMgSi", "space_group": "Pnma", "property": "orbital make-up of the electronic states", "method": {"name": "r²SCAN, with Löwdin's projections of the states", "program": "our DFT code", "known_error": "In our tests on 61 crystals, our DFT code and VASP agreed within 0.05 eV on a centre and 1 point on a share nine times in ten, but another choice of orbitals often changes a share by 10 to 60% of itself, and typically moves a centre by 0.1 eV, or by 0.3 for an early metal's d and 0.7 for a metal's p."}, "notes": ["Our DFT code projects the states on free atoms' orbitals, made orthogonal by Löwdin's method, and our own script averages over energy, so counts and shares are approximate.", "A shell's centre is the mean energy of the middle 80% of its filled states, over all its element's atoms, and its marks are the means around their 10% and 90% points. Its count includes its share of the bonds, so a formally empty shell has one too.", "Energies are from the valence-band top, and states are counted down to −17 eV. A shell may have gaps between its marks, so its centre is a mean and needn't be a level. Weight in a distant band can pull a mark far out, and the centre too.", "The shares of the highest filled and the lowest empty state are means over any states that are degenerate with them. Those within 0.3 eV can differ, since a flatter band nearby can outweigh that state.", "The empty d shell of Ca is projected on for the shares, and not for the counts.", "The d shell of Ca is wide enough to take in part of the neighbours' states, so its weight in the filled states can be too high."], "caution": "Some of these results are doubtful; see the notes after them.", "values": {"filled_shells": {"Si 3p": {"electrons_per_atom": 4.5, "centre_eV": -2.06, "lower_mark_eV": -3.9, "upper_mark_eV": -0.9}}, "shares_within_0.3_eV_of_the_valence_band_top_percent": {"Si 3p": 79, "Ca 3d": 17, "the rest": 4}, "shares_within_0.3_eV_of_the_conduction_band_bottom_percent": {"Ca 3d": 52, "Si 3p": 7, "the rest": 41}, "shares_of_the_highest_filled_state_percent": {"Si 3p": 83, "Ca 3d": 13, "the rest": 4}, "shares_of_the_lowest_empty_state_percent": {"Ca 3d": 50, "Si 3p": 8, "the rest": 42}}, "structure": {"cell": {"a": 7.472, "b": 4.425, "c": 8.275}, "sites": [["Ca", "4c", 0.0188, 0.25, 0.181], ["Mg", "4c", 0.1434, 0.25, 0.5638], ["Si", "4c", 0.2709, 0.25, 0.886]], "relaxed_in": "r²SCAN", "starting_structure": "a measured one from the Crystallography Open Database"}, "ground_state": {"method": "r²SCAN", "program": "our DFT code", "energy_above_hull_meV_per_atom": 0, "magnetic_order": "none"}, "notes_on_the_results": {"notes": ["The rest of the states lies in shells that aren't named, such as most elements' outer s, or in no orbital, as between the atoms. At the conduction-band bottom it is so large that the named shells are a poor description. Most metals' empty p shells aren't projected on, so their neighbours' counts and shares take in part of that weight.", "The remaining notes are on the crystal's structure and ground state.", "Learned potentials relaxed some other structures of this formula and put them higher, and DFT didn't calculate them, so one may still be lower.", "In r²SCAN, a gap as narrow as this crystal's is often half the real one, or less."]}, "run_times": {"this_property": ["Our DFT code, r²SCAN single point with density of states, 2 runs (12 atoms, 112 k-points, 728-point k-mesh for the density of states): 13 to 15 s each on 16 vCPUs (AMD EPYC).", "Of these, the runs added for the analysis of the shells used 3.5 vCPU-minutes.", "Of these, the runs added for the analysis of the band edges used 4.0 vCPU-minutes."]}}